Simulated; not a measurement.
{"material": "Pmmn Cu₃Al(100) on Pm-3m ThRh₃(111)", "family": "joints between two conductors", "design": {"substrate": "ThRh3", "film": "Cu3Al", "fit": 1}, "method": "One abrupt interface between two stoichiometric slabs in vacuum, at 0 K, with the film strained to the substrate. Indices are on the axes of each space group's standard setting. Each crystal was relaxed beforehand in r²SCAN+rVV10 in VASP. The learned potential PET-MAD ranked its faces and endings, and with D3 chose the arrangement, and but for magnetic metals and some other magnets set the film's thinning and inner displacements and each slab's far face, which DFT holds as they are. r²SCAN+rVV10 in our DFT code (PAW, 480 eV, dipole correction) relaxed up to 6 Å on each side of the interface, and the same atoms of each slab alone, for up to three pairs of endings. The values are those of the pair with the highest work of separation less the cost of its two cuts, which is the potential's less what the bare slabs gain in DFT.", "check_against_measurements": {"summary": "The works were compared with published values for 30 pairs. The 6 pairs of solid elements, whose values rest on estimated surface energies, were 0.27 J/m² off (root mean square), but the 24 of a metal on a carbide, nitride or boride, mostly measured as liquid drops and then raised by 28% (the median by which the solid metals' calculated surface energies exceed their liquids' measured surface tensions), were 1.3 J/m² too high on average, and their differences hardly beat predicting none (1.15 against 1.26 J/m²). The work functions of 41 faces, nearly all of elements, were 0.31 eV off, and 0.11 eV too low on average. Works between other compounds, and the distance, are unchecked. About a fifth of the library was added after this comparison: most of its magnets, ordered alloys and semimetals, every crystal of over 24 atoms, and those with Pr, Nd or a noble gas.", "properties": {"work of separation": {"bar": "missed, with an error in a change of 1.18 J/m², against a bar of 0.45 and 1.44 for predicting no change", "least_change_taken_as_resolved": "1.45 J/m²"}, "contact potential": {"bar": "missed, with an error in a change of 0.41 eV, against a bar of 0.30 and 0.82 for predicting no change", "least_change_taken_as_resolved": "0.45 eV"}}}, "warnings": ["Nothing tests how far the two crystals would react in time, or whether this interface could be grown. Other faces, endings or oxygen contents can give very different values."], "substrate": {"formula": "ThRh3", "space_group": "Pm-3m", "lattice_lengths_A": [4.095, 4.095, 4.095], "face": "(111)", "cells_in_the_ending": 1, "outer_planes_before_relaxing": "ThRh₃, ThRh₃ at 2.4 Å", "on_the_relaxed_bare_face": "each element's outermost atom lies at a depth of 0.0 Å for Th and 0.2 Å for Rh", "bare_work_function_eV": 3.95}, "film": {"formula": "Cu3Al", "space_group": "Pmmn", "lattice_lengths_A": [4.175, 5.096, 4.498], "face": "(100)", "cells_in_the_ending": 1, "outer_planes_before_relaxing": "Cu₃Al, Cu₃Al at 2.1 Å", "on_the_relaxed_bare_face": "each element's outermost atom lies at a depth of 0.0 Å for Al and 0.1 Å for Cu", "note": "The lattice lengths are the unstrained crystal's, and the bare levels the strained film's.", "bare_work_function_eV": 4.94}, "fit": "4 cells of Cu₃Al(100) on 3 of ThRh₃(111), with [01-2] along [1-21], in 87.1 Å² and 156 atoms; the film is strained by −1.6% and −3.4% in the plane and +1.4% along its normal", "values": {"work_of_separation_J_per_m2": 3.52, "shortest_distance_across_A": 2.38, "contact_potential_eV": 1.0}, "standard_errors": {}, "definitions": {"work_of_separation_J_per_m2": "The energy to part the interface into two relaxed slabs, with the film still strained.", "shortest_distance_across_A": "The shortest distance between an atom of the substrate and one of the film.", "contact_potential_eV": "The film's work function less the substrate's, on the bare faces that join."}, "search": ["the learned potential PET-MAD, with D3's dispersion, relaxed 32 placings, and has a work of separation of 3.86 J/m² for this one", "ThRh₃ ends, before relaxing and in one cell of its face, in ThRh₃, ThRh₃ at 2.4 Å", "Cu₃Al ends, before relaxing and in one cell of its face, in Cu₃Al, Cu₃Al at 2.1 Å"], "other_endings": [], "bonding": "shortest distance across 2.38 Å (Al–Rh, the film's atom first); contacts within 1.17 times their covalent radii and 0.7 Å of both atoms' shortest: Al–Rh 11.5 per nm² at 2.38–3.02 Å, Cu–Rh 20.7 per nm² at 2.49–3.01 Å, Cu–Th 6.9 per nm² at 2.85–3.07 Å", "structure": {"cell_A": [[0.0, 10.03, 0.0], [-8.687, -5.015, 0.0], [0.0, 0.0, 35.84]], "symbols": "Th Rh Rh Rh Th Rh Rh Rh Th Rh Rh Rh Th Rh Rh Rh Th Rh Rh Rh Th Rh Rh Rh Th Rh Rh Rh Th Rh Rh Rh Th Rh Rh Rh Th Rh Rh Rh Th Rh Rh Rh Th Rh Rh Rh Th Rh Rh Rh Th Rh Rh Rh Th Rh Rh Rh Cu Cu Cu Al Cu Cu Cu Al Cu Cu Cu Al Cu Cu Cu Al Cu Cu Cu Al Cu Cu Cu Al Cu Cu Cu Al Cu Cu Cu Al Cu Cu Cu Al Cu Cu Cu Al Cu Cu Cu Al Cu Cu Cu Al Cu Cu Cu Al Cu Cu Cu Al Cu Cu Cu Al Cu Cu Cu Al Cu Cu Cu Al Cu Cu Cu Al Cu Cu Cu Al Cu Cu Cu Al Cu Cu Cu Al Cu Cu Cu Al Cu Cu Cu Al Cu Cu Cu Al", "substrate_atoms": 60, "positions_from_the_learned_potential_A": [[-5.79, 3.34, 6.69], [-1.48, 0.85, 6.86], [-2.89, 3.3, 6.86], [-4.3, 0.86, 6.86], [-5.79, -0.0, 9.1], [-4.36, 2.52, 9.12], [-2.9, -0.03, 9.12], [-7.22, 2.52, 9.12], [-2.9, 1.67, 11.46], [-7.24, 4.18, 11.46], [-5.79, 1.67, 11.46], [-4.34, 4.18, 11.46], [-5.79, 3.33, 13.84], [-1.46, 0.85, 13.83], [-2.92, 3.33, 13.83], [-4.33, 0.84, 13.83], [-5.78, 0.01, 16.03], [-4.37, 2.45, 16.3], [-5.8, 5.17, 16.14], [-7.27, 2.44, 16.31], [-0.0, 3.34, 6.69], [-4.38, 5.87, 6.86], [-5.79, -1.72, 6.86], [-7.2, -4.15, 6.86], [-8.69, 5.01, 9.1], [-7.26, -2.5, 9.12], [-5.79, 4.99, 9.12], [-1.43, 2.52, 9.12], [-5.79, -3.34, 11.46], [-1.45, 4.18, 11.46], [-8.69, -3.34, 11.46], [-7.24, -0.84, 11.46], [-0.01, 3.35, 13.8], [-4.33, 5.85, 13.76], [-5.79, -1.67, 13.78], [-7.25, -4.18, 13.77], [-0.0, 10.02, 16.03], [-7.2, -2.52, 16.1], [-0.06, 5.02, 16.25], [-1.47, 2.57, 16.25], [-2.9, 8.36, 6.69], [-7.27, 0.85, 6.86], [-8.69, 3.3, 6.86], [-1.41, 5.88, 6.86], [-2.89, 5.01, 9.1], [-1.47, 7.53, 9.12], [-0.0, 4.99, 9.12], [-4.32, -2.49, 9.12], [0.0, 6.69, 11.46], [-4.34, -0.84, 11.46], [-2.9, 6.69, 11.46], [-1.45, 9.19, 11.46], [-2.88, -1.66, 13.84], [-7.26, 0.84, 13.83], [-8.67, 3.33, 13.84], [-1.45, 5.88, 13.83], [-2.91, 5.03, 16.02], [-1.41, 7.58, 16.3], [-2.85, 0.06, 16.31], [-4.47, -2.56, 16.14], [-3.06, -0.7, 29.04], [-7.4, 4.32, 29.05], [-0.89, 0.56, 29.05], [-0.89, 8.08, 29.15], [-8.14, -4.46, 26.93], [-8.15, 3.06, 26.94], [-1.61, -0.71, 26.94], [-1.63, 1.8, 26.94], [-3.07, -0.7, 24.84], [-7.41, 4.31, 24.84], [-0.9, 0.55, 24.84], [-0.89, 8.08, 24.84], [-8.13, -4.46, 22.72], [-8.14, 3.06, 22.75], [-1.62, -0.7, 22.74], [-1.62, 1.8, 22.74], [-3.07, -0.7, 20.62], [-7.4, 4.3, 20.64], [-0.9, 0.54, 20.64], [-0.9, 8.07, 20.68], [-8.06, -4.41, 18.68], [-8.2, 3.08, 18.58], [-1.59, -0.73, 18.53], [-1.69, 1.71, 18.47], [-5.23, 5.57, 29.04], [-0.89, 5.57, 29.05], [-3.06, 6.83, 29.05], [-3.06, 4.32, 29.15], [-1.62, 6.82, 26.93], [-1.63, 4.31, 26.94], [-3.79, 5.56, 26.94], [-3.8, -1.96, 26.94], [-5.24, 5.57, 24.84], [-0.9, 5.56, 24.84], [-3.07, 6.82, 24.84], [-3.07, 4.32, 24.84], [-1.63, 6.81, 22.74], [-1.62, 4.31, 22.73], [-3.8, 5.57, 22.73], [-3.79, -1.96, 22.74], [-5.28, 5.56, 20.61], [-0.89, 5.55, 20.64], [-3.08, 6.83, 20.64], [-3.05, 4.34, 20.65], [-1.64, 6.74, 18.62], [-1.58, 4.28, 18.51], [-3.88, 5.61, 18.61], [-3.66, -1.88, 18.26], [-0.89, 3.06, 29.04], [-5.23, -1.95, 29.05], [-7.41, -0.7, 29.05], [-7.41, -3.21, 29.15], [-5.96, -0.7, 26.93], [-5.97, -3.21, 26.94], [-8.13, -1.96, 26.94], [-8.14, 0.54, 26.94], [-0.9, 3.06, 24.84], [-5.24, -1.96, 24.84], [-7.41, -0.7, 24.84], [-7.41, -3.2, 24.84], [-5.97, -0.72, 22.73], [-5.96, -3.21, 22.74], [-8.14, -1.96, 22.74], [-8.14, 0.55, 22.75], [-0.89, 3.04, 20.6], [-5.2, -2.0, 20.63], [-7.45, -0.7, 20.64], [-7.37, -3.14, 20.62], [-6.0, -0.82, 18.7], [-5.96, -3.23, 18.3], [-8.2, -1.94, 18.32], [-8.1, 0.62, 18.46], [-7.41, 1.81, 29.04], [-3.06, 1.81, 29.05], [-5.23, 3.07, 29.05], [-5.23, 0.56, 29.15], [-3.79, 3.06, 26.93], [-3.8, 0.55, 26.94], [-5.96, 1.8, 26.94], [-5.97, 4.31, 26.94], [-7.41, 1.81, 24.84], [-3.07, 1.8, 24.84], [-5.24, 3.06, 24.84], [-5.24, 0.56, 24.84], [-3.8, 3.06, 22.74], [-3.79, 0.55, 22.75], [-5.96, 1.81, 22.74], [-5.97, 4.3, 22.74], [-7.41, 1.81, 20.65], [-3.06, 1.8, 20.66], [-5.25, 3.07, 20.63], [-5.24, 0.56, 20.67], [-3.74, 3.1, 18.63], [-3.87, 0.57, 18.58], [-5.95, 1.76, 18.54], [-5.98, 4.14, 18.27]], "relaxed_positions_A": [[-5.79, 3.34, 6.69], [-1.48, 0.85, 6.86], [-2.89, 3.3, 6.86], [-4.3, 0.86, 6.86], [-5.79, -0.0, 9.1], [-4.36, 2.52, 9.12], [-2.9, -0.03, 9.12], [-7.22, 2.52, 9.12], [-2.9, 1.67, 11.46], [-7.24, 4.18, 11.46], [-5.79, 1.67, 11.46], [-4.34, 4.18, 11.46], [-5.79, 3.32, 13.88], [-1.47, 0.85, 13.82], [-2.91, 3.31, 13.82], [-4.31, 0.84, 13.83], [-5.79, 0.01, 16.04], [-4.36, 2.45, 16.33], [-5.8, 5.17, 16.14], [-7.27, 2.44, 16.33], [-0.0, 3.34, 6.69], [-4.38, 5.87, 6.86], [-5.79, -1.72, 6.86], [-7.2, -4.15, 6.86], [-8.69, 5.01, 9.1], [-7.26, -2.5, 9.12], [-5.79, 4.99, 9.12], [-1.43, 2.52, 9.12], [-5.79, -3.34, 11.46], [-1.45, 4.18, 11.46], [-8.69, -3.34, 11.46], [-7.24, -0.84, 11.46], [-0.01, 3.35, 13.83], [-4.33, 5.84, 13.75], [-5.79, -1.67, 13.77], [-7.24, -4.19, 13.77], [-0.01, 10.02, 16.03], [-7.2, -2.53, 16.09], [-0.06, 5.01, 16.23], [-1.47, 2.57, 16.26], [-2.9, 8.36, 6.69], [-7.27, 0.85, 6.86], [-8.69, 3.3, 6.86], [-1.41, 5.88, 6.86], [-2.89, 5.01, 9.1], [-1.47, 7.53, 9.12], [-0.0, 4.99, 9.12], [-4.32, -2.49, 9.12], [0.0, 6.69, 11.46], [-4.34, -0.84, 11.46], [-2.9, 6.69, 11.46], [-1.45, 9.19, 11.46], [-2.87, -1.66, 13.87], [-7.26, 0.84, 13.81], [-8.67, 3.31, 13.82], [-1.43, 5.88, 13.82], [-2.91, 5.03, 16.02], [-1.4, 7.56, 16.33], [-2.85, 0.06, 16.33], [-4.48, -2.57, 16.12], [-3.05, -0.69, 29.12], [-7.39, 4.32, 29.13], [-0.88, 0.56, 29.13], [-0.88, 8.08, 29.23], [-8.13, -4.46, 27.02], [-8.14, 3.07, 27.02], [-1.6, -0.7, 27.02], [-1.62, 1.8, 27.02], [-3.06, -0.69, 24.92], [-7.4, 4.32, 24.92], [-0.89, 0.56, 24.92], [-0.88, 8.09, 24.92], [-8.13, -4.46, 22.78], [-8.13, 3.07, 22.81], [-1.6, -0.69, 22.8], [-1.61, 1.81, 22.79], [-3.06, -0.71, 20.65], [-7.39, 4.29, 20.69], [-0.89, 0.54, 20.67], [-0.9, 8.07, 20.73], [-8.05, -4.42, 18.74], [-8.2, 3.07, 18.62], [-1.58, -0.74, 18.56], [-1.69, 1.69, 18.48], [-5.22, 5.58, 29.12], [-0.88, 5.58, 29.13], [-3.05, 6.83, 29.13], [-3.05, 4.32, 29.23], [-1.61, 6.83, 27.02], [-1.62, 4.32, 27.02], [-3.78, 5.57, 27.02], [-3.79, -1.96, 27.02], [-5.23, 5.58, 24.92], [-0.89, 5.57, 24.92], [-3.06, 6.83, 24.92], [-3.06, 4.33, 24.92], [-1.62, 6.8, 22.81], [-1.61, 4.32, 22.78], [-3.79, 5.57, 22.79], [-3.78, -1.95, 22.8], [-5.29, 5.55, 20.65], [-0.88, 5.54, 20.68], [-3.08, 6.83, 20.69], [-3.04, 4.34, 20.69], [-1.66, 6.73, 18.66], [-1.57, 4.27, 18.52], [-3.89, 5.6, 18.66], [-3.66, -1.88, 18.25], [-0.88, 3.07, 29.12], [-5.22, -1.95, 29.13], [-7.4, -0.69, 29.13], [-7.4, -3.2, 29.23], [-5.95, -0.69, 27.02], [-5.96, -3.2, 27.02], [-8.12, -1.96, 27.02], [-8.13, 0.55, 27.02], [-0.89, 3.07, 24.92], [-5.23, -1.95, 24.92], [-7.4, -0.7, 24.92], [-7.4, -3.2, 24.92], [-5.97, -0.72, 22.79], [-5.95, -3.21, 22.8], [-8.13, -1.95, 22.81], [-8.13, 0.56, 22.8], [-0.88, 3.03, 20.62], [-5.18, -2.01, 20.68], [-7.45, -0.7, 20.69], [-7.37, -3.14, 20.68], [-5.99, -0.83, 18.75], [-5.96, -3.23, 18.3], [-8.18, -1.96, 18.32], [-8.11, 0.61, 18.47], [-7.4, 1.82, 29.12], [-3.05, 1.81, 29.13], [-5.22, 3.07, 29.13], [-5.22, 0.56, 29.23], [-3.78, 3.07, 27.02], [-3.79, 0.56, 27.02], [-5.95, 1.8, 27.02], [-5.96, 4.31, 27.02], [-7.4, 1.81, 24.92], [-3.06, 1.81, 24.92], [-5.23, 3.07, 24.92], [-5.23, 0.56, 24.92], [-3.79, 3.06, 22.79], [-3.78, 0.56, 22.8], [-5.95, 1.81, 22.8], [-5.96, 4.31, 22.8], [-7.4, 1.81, 20.68], [-3.05, 1.8, 20.69], [-5.24, 3.07, 20.65], [-5.24, 0.55, 20.72], [-3.75, 3.1, 18.66], [-3.87, 0.56, 18.62], [-5.95, 1.75, 18.56], [-5.98, 4.11, 18.26]], "largest_force_eV_per_A": 0.018}, "run_times": ["structure search with the learned potential PET-MAD and D3 (156 atoms): 207 s on 16 vCPUs (Intel Xeon).", "r²SCAN+rVV10 relaxation of a slab in our DFT code, 3 runs (60 to 156 atoms): 65 to 409 s each on 16 vCPUs (AMD EPYC).", "r²SCAN+rVV10 single point of a slab in our DFT code, 3 runs (60 to 156 atoms): 44 to 524 s each on 16 vCPUs (AMD EPYC)."]}